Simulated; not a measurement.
{"material": "amorphous In₆₂Hf₃₀Sn₈ oxide", "nominal_atomic_percent": {"Hf": 11.15, "In": 23.05, "O": 62.83, "Sn": 2.97}, "how_its_cells_were_made": "The learned potential PET-MAD-S 1.6 cooled 6 melts of about 99 atoms (starting temperature 3700 to 4400 K) at 80 to 250 K/ps, with its pressure corrected to DFT's, to 45% of their starting temperature, and then to 300 K in a few ps. VASP, in r²SCAN+rVV10 without spin, then relaxed each glass's atoms and volume at 0 K. Springs kept the hot anions from pairing. So fast a quench leaves more disorder than a real glass has, and the composition may really crystallise or unmix.", "remarks": ["Some of these results are doubtful; see the notes after them."], "cell": "Number 4 of 4. One cell's values scatter about the glass's.", "atoms_in_the_cell": {"Hf": 11, "In": 22, "O": 61, "Sn": 3}, "structure": {"method": "A learned potential's quench, last relaxed in r²SCAN+rVV10 by our DFT code.", "cubic_cell_side_angstrom": 10.83, "positions_angstrom": {"Hf": [[6.42, 1.55, 5.48], [6.27, 9.38, 6.7], [0.4, 7.42, 2.74], [3.69, 7.87, 5.64], [1.43, 1.94, 3.94], [6.15, 5.66, 4.74], [8.95, 7.11, 5.73], [8.63, 3.7, 10.55], [10.1, 10.46, 2.07], [1.44, 7.38, 7.67], [6.39, 1.06, 1.56]], "In": [[0.17, 4.19, 1.76], [2.05, 7.86, 0.06], [9.68, 9.14, 8.31], [4.65, 9.48, 9.92], [10.12, 1.49, 7.27], [0.43, 9.83, 5.04], [3.13, 5.65, 3.24], [3.1, 10.03, 2.46], [8.61, 3.1, 3.64], [5.52, 6.1, 0.76], [1.65, 0.24, 9.89], [7.37, 1.06, 9.09], [8.28, 3.98, 7.18], [6.03, 8.89, 3.44], [3.74, 5.86, 9.11], [5.28, 3.3, 9.68], [3.99, 3.75, 6.25], [7.16, 6.77, 8.53], [1.33, 3.55, 8.68], [7.93, 9.23, 0.24], [10.21, 6.34, 9.83], [3.08, 0.47, 6.97]], "O": [[0.23, 0.12, 0.54], [2.19, 3.34, 5.22], [10.74, 3.39, 3.91], [5.19, 10.47, 2.28], [8.05, 8.41, 6.97], [6.49, 2.86, 8.09], [1.03, 9.42, 2.91], [9.51, 5.22, 5.61], [5.15, 5.84, 2.81], [1.66, 6.26, 9.49], [5.9, 3.74, 5.35], [7.08, 2.46, 0.01], [2.25, 7.0, 1.98], [9.29, 3.04, 1.56], [8.84, 10.48, 9.55], [3.53, 3.84, 8.32], [10.71, 3.44, 7.08], [10.24, 7.18, 7.53], [10.24, 8.05, 4.58], [6.7, 7.86, 1.52], [1.76, 8.46, 6.0], [8.15, 0.06, 1.63], [10.53, 0.78, 3.68], [8.36, 2.38, 5.76], [9.99, 5.81, 2.54], [7.6, 7.32, 4.08], [3.57, 0.13, 8.94], [4.02, 5.73, 5.22], [5.72, 7.71, 5.5], [1.28, 6.05, 4.17], [6.31, 10.59, 10.57], [7.57, 4.89, 3.47], [4.73, 1.86, 0.5], [7.69, 5.39, 0.68], [1.03, 8.97, 8.99], [3.88, 8.55, 3.71], [0.13, 7.4, 0.62], [9.3, 8.51, 2.08], [5.79, 5.48, 9.47], [9.06, 2.41, 8.89], [4.15, 7.43, 10.56], [8.61, 5.13, 8.95], [10.68, 4.37, 10.49], [4.47, 1.69, 6.03], [1.54, 5.39, 7.09], [6.53, 10.38, 4.85], [4.25, 9.62, 6.47], [2.62, 1.3, 2.46], [10.08, 10.4, 6.66], [8.61, 7.75, 9.75], [1.3, 1.34, 8.05], [1.89, 0.49, 5.23], [2.89, 9.76, 0.4], [5.99, 8.55, 8.59], [6.83, 1.91, 3.37], [2.13, 3.86, 2.42], [6.84, 0.39, 7.19], [1.82, 2.43, 10.45], [4.04, 4.47, 0.26], [3.49, 7.23, 7.6], [7.25, 5.82, 6.58]], "Sn": [[0.59, 4.65, 5.5], [3.11, 2.78, 1.04], [8.17, 6.54, 2.29]]}}, "density": {"method": "The volume that VASP's r²SCAN+rVV10 gave after the learned potential's quench.", "known_error": "It was 4% from the measured density (root mean square) in 45 oxide glasses and dense films.", "g_per_cm3": 7.61}, "thermal_conductivity": {"method": "Calculated by the harmonic theory of Allen and Feldman, in r²SCAN+rVV10 without spin, by our plane-wave PAW DFT code. That relaxed the cell's atoms again at its volume, to 0.003 eV/Å, and found its force constants by perturbation theory, at 500 eV and Γ. They were interpolated to 4×4×4 wavevectors, with the long-ranged forces of the Born charges. A mode's diffusivity sums its couplings to the others by the heat flux, and we gave that sum's delta function a Gaussian's standard deviation of 1 meV, which is four spacings of the lower half of the modes. The modes have Bose–Einstein statistics, and the structure is frozen at every temperature. Anharmonicity, the long free paths of sound waves, any electrons' heat and a film's interfaces are left out.", "known_error": "It usually reads low, and it failed its check on films. For about 55 bulk oxide glasses at room temperature, it gave a median 0.8 of the measured value, and 0.65 to 1.1 for eight in ten. About a quarter of those were measured as diffusivities, which we multiplied by our own heat capacities. For 19 oxide and nitride films the median was 0.8 too, but that range was 0.5 to 1.6, and it predicted the changes between one laboratory's films no better than assuming none. In–Zn and In–Ga–Zn oxides read 0.45 to 0.75, and no oxide of Hf or Zr could be checked. Other temperatures are nearly unchecked, and the cold values can be much lower still, as Si₃N₄'s was at 100 K.", "cautions": ["Some of these results are doubtful; see the notes after them."], "at_300_k_w_per_m_k": 0.86, "along_x_y_and_z_at_300_k_w_per_m_k": [0.871, 0.861, 0.847], "by_temperature_w_per_m_k": {"100 K": 0.461, "150 K": 0.619, "200 K": 0.73, "250 K": 0.807, "300 K": 0.86, "400 K": 0.924, "500 K": 0.959, "600 K": 0.979}, "notes_on_the_results": {"cautions": ["In this cell, the Bragg reflections are near or over our limit for a glass, so there may be some crystalline order."]}}, "dielectric_response": {"method": "Perturbation theory in r²SCAN+rVV10 by our DFT code, on a shifted 2×2×2 mesh, with the ions' part from the harmonic modes at Γ. One soft mode can dominate that part in a cell.", "known_error": "These weren't themselves checked against measurements. In 356 oxide cells both constants were a median 2% above those of a method in VASP, whose static constant erred by about 25% against measured oxides. That one was 1.6 to 1.8 times too high for five of nine films with much La or Zr, and only 0.4 to 0.6 of the four highest measured constants, those of Nb₂O₅, SrTa₂O₆, LaLuO₃ and a bismuth borate.", "electronic_dielectric_constant": 4.35, "static_dielectric_constant": 16.4, "mean_born_charges_e": {"Hf": 4.9, "In": 3.35, "O": -2.29, "Sn": 4.07}}, "notes_on_the_results": {"remarks": ["1 of the 6 melts showed Bragg peaks at first, and ended amorphous only when cooled again, faster.", "1 of the 6 melts ended with crystallites or stacked layers, and is left out.", "One melt gave no relaxation. The relaxation stalled."]}, "run_times": ["r²SCAN+rVV10 relaxation, perturbation theory with a field and Allen–Feldman sums in our DFT code (97 atoms): 702 s on 16 vCPUs (AMD EPYC)."]}